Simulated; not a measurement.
{"formula": "BaCaPdZn", "space_group": "R3m", "property": "electric field gradients and quadrupole couplings", "method": {"name": "r²SCAN+rVV10", "program": "our DFT code", "known_error": "In our tests on 74 crystals, 83 quadrupole couplings of various elements lay typically 10% from the measured ones, and within 25% four times in five, though small ones can be far off."}, "notes": ["The gradients are for atoms at rest. Vzz is the tensor's principal value of largest size. A coupling is the size of eQVzz/h, for the isotope's tabulated quadrupole moment Q (Stone, IAEA, INDC(NDS)-0833, 2021).", "The gradient at Pd is what is left of large parts that cancel. In our repeats of gradients over 0.3 × 10²¹ V/m² that passed our other checks, our DFT code's and VASP's sizes differed by over a quarter at 3 of 36 sites of Pd and 12 of 55 of Pt."], "caution": "Some of these results are doubtful; see the notes after them.", "structure": {"cell": {"a": 4.408, "c": 23.095}, "sites": [["Ba", "3a", 0, 0, 0], ["Ca", "3a", 0, 0, 0.1725], ["Pd", "3a", 0, 0, 0.4298], ["Zn", "3a", 0, 0, 0.7638]], "relaxed_in": "r²SCAN+rVV10", "starting_structure": "a calculated one from the Alexandria database"}, "values": {"sites": {"Ba": {"Vzz_1e21_V_per_m2": -6.45, "asymmetry": 0.0, "isotope": "137Ba", "quadrupole_coupling_size_MHz": 36.8, "highest_NQR_line_MHz": 18.4}, "Ca": {"Vzz_1e21_V_per_m2": 0.52, "asymmetry": 0.0, "isotope": "43Ca", "quadrupole_coupling_size_MHz": 0.514, "highest_NQR_line_MHz": 0.11}, "Pd": {"Vzz_1e21_V_per_m2": 5.97, "asymmetry": 0.0, "isotope": "105Pd", "quadrupole_coupling_size_MHz": 95.2, "highest_NQR_line_MHz": 28.6}, "Zn": {"Vzz_1e21_V_per_m2": 7.57, "asymmetry": 0.0, "Vzz_axis": "along c", "isotope": "67Zn", "quadrupole_coupling_size_MHz": 22.3, "highest_NQR_line_MHz": 6.7}}}, "ground_state": {"method": "r²SCAN+rVV10", "program": "our DFT code", "energy_above_hull_meV_per_atom": 53, "magnetic_order": "none"}, "notes_on_the_results": {"notes": ["At Ba, Ca and Pd, a coarser mesh of k-points may change the gradient by up to a quarter, or by 0.04 × 10²¹ V/m² where it is small."]}, "run_times": {"this_property": ["Our DFT code, r²SCAN+rVV10 single point with electric field gradients, 2 runs (4 atoms): 20 s (4,000 k-points) and 28 s (8,788 k-points) on 16 vCPUs (AMD EPYC)."]}}